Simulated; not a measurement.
{"formula": "SrCl2", "space_group": "Fm-3m", "property": "the electronic permittivity and Born charges in a chosen functional, on the same structure", "method": {"name": "the electrons' response, starting from the crystal as relaxed in r²SCAN+rVV10", "program": "our DFT code", "settings": {"functional": "pbesol"}, "run_in": "PBEsol", "as_run": ["Our DFT code calculated the response to a field by perturbation theory in PBEsol, on the structure from r²SCAN+rVV10."], "by_quantity": ["birefringence: PBEsol, on the structure from r²SCAN+rVV10, of the electrons alone, at long wavelengths; in size", "electronic permittivity: PBEsol, on the structure from r²SCAN+rVV10", "refractive index: PBEsol, on the structure from r²SCAN+rVV10, of the electrons alone, at long wavelengths"], "in_general": "Perturbation theory in the chosen functional, with no U, gives the electrons' response to a uniform field, with local fields and exchange and correlation. The structure and magnetic order stay the ground state's, so a difference between functionals is the electrons' alone. Against about 20 crystals' measurements, the mean permittivity in PBEsol was typically 10% high, in r²SCAN 4% high and in HSE06 2% off, more at narrow gaps. Our DFT code, or in a repeat VASP, gives the permittivity and the Born charges, and our own scripts impose the crystal's symmetry and the charges' sum rule, and take square roots for the indices."}, "notes": ["Our DFT code calculated the response to a field by perturbation theory in PBEsol, on the structure from r²SCAN+rVV10."], "structure": {"cell": {"a": 6.95}, "sites": [["Sr", "4a", 0, 0, 0], ["Cl", "8c", 0.25, 0.25, 0.25]], "relaxed_in": "r²SCAN+rVV10", "starting_structure": "a measured one from the Crystallography Open Database"}, "values": {"electronic_permittivity_in_PBEsol": 2.99, "refractive_index_in_PBEsol": 1.729, "birefringence_in_PBEsol": 0}, "notes_on_the_results": {"notes": ["Electronic permittivity ε∞, with the ions held: 2.99. Well below the gap and above the vibrations, the mean gives a refractive index of 1.729.", "Born charges in e, as means over directions: Sr +2.49, Cl −1.25."]}, "run_times": {"this_calculation": ["Our DFT code, PBEsol single point (3 atoms, 5×5×5 k-mesh): 3 s on 4 vCPUs (Intel Xeon).", "Our DFT code, PBEsol DFPT permittivity and Born charges with their ground state (3 atoms, 5×5×5 k-mesh, 6×6×6 k-mesh for the field's response in a reduced basis): 16 s on 4 vCPUs (Intel Xeon).", "Together these used 76 vCPU-seconds."]}}